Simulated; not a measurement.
{"formula": "C4H6CaN6O8P2", "space_group": "P2_1/c", "property": "phonon spectrum", "method": {"name": "harmonic phonons by finite displacements in r²SCAN+rVV10", "program": "The DFT code for the forces and phonopy 4.13 for the interpolation, with our own scripts for the force constants and sums", "known_error": "In our tests of r²SCAN on insulators without moments, the highest optical frequency at Γ, without any longitudinal shift, was typically 1.3% from the measured one (91 crystals) and the entropy at 298 K 1.2% (62), with nine in ten within about 6 and 4%, but one soft polar mode was 30% too low."}, "notes": ["The force constants are from frozen waves at 8 distinct wavevectors, on a superlattice that is at least 10 Å across.", "The LO–TO splitting is from Born charges and ε∞ found by perturbation theory with r²SCAN.", "The optical frequencies at Γ are without the shift of the longitudinal modes.", "The sums over the modes are given whether or not the crystal survives to each temperature, and leave out anharmonicity and thermal expansion.", "An instability between the calculated wavevectors could be missed, as could a weak one to a uniform strain.", "The Debye temperature is that of a Debye spectrum with the same mean frequency, and can lie far from the usual one, which rests on the sound waves.", "The dispersion's lines are in the reciprocal axes of the conventional cell, and run from Γ up to the wave that doubles the primitive cell. A point with * is interpolated, which is least sure for the lowest branches, and can make a real mode imaginary. At ζ = 0 the longitudinal modes have their shift for that direction. Only the lowest and the highest modes are listed, and … stands for the rest.", "Wavevectors q are in the reciprocal axes of the conventional cell.", "The remaining notes are on the crystal's structure and ground state.", "The gap in r²SCAN+rVV10 is typically 20 to 30% too narrow, by our tests."], "caution": "Some of these results are doubtful; see the notes after them.", "structure": {"cell": {"a": 9.984, "b": 5.206, "c": 13.779, "beta": 122.67}, "sites": [["Ca", "2a", 0, 0, 0], ["C", "4e", 0.2406, 0.1253, 0.9175], ["C", "4e", 0.4093, 0.2072, 0.3502], ["P", "4e", 0.165, -0.0168, 0.706], ["O", "4e", 0.0338, 0.1635, 0.626], ["O", "4e", 0.1665, 0.7782, 0.1639], ["O", "4e", 0.2196, 0.1298, -0.002], ["O", "4e", 0.476, 0.5681, 0.1237], ["N", "4e", 0.1678, 0.5435, 0.3292], ["N", "4e", 0.3441, 0.1249, 0.761], ["N", "4e", 0.3439, 0.2016, 0.4168], ["H", "4e", 0.0948, 0.6733, 0.3353], ["H", "4e", 0.4002, 0.1027, 0.7176], ["H", "4e", 0.3951, 0.0831, 0.4882]], "relaxed_in": "r²SCAN+rVV10", "starting_structure": "a calculated one from the Materials Cloud three-dimensional crystals database, as copied in the data set Massive Atomic Diversity"}, "values": {"has_imaginary_modes": null, "highest_frequency_cm-1": 3411, "optical_frequencies_at_gamma_cm-1": [50, 52, 55, 60, 62, 62, 71, 74, 88, 93, 96, 97, 98, 106, 109, 113, 115, 126, 131, 136, 139, 150, 151, 159, 163, 165, 166, 175, 180, 185, 188, 201, 204, 218, 219, 254, 255, 270, 284, 292, 296, 299, 302, 376, 377, 378, 381, 405, 409, 410, 413, 418, 423, 435, 444, 471, 476, 478, 478, 486, 486, 494, 498, 523, 528, 532, 535, 580, 584, 586, 591, 627, 628, 643, 645, 653, 653, 670, 674, 717, 721, 743, 745, 755, 756, 759, 764, 769, 773, 776, 780, 845, 847, 885, 886, 893, 898, 906, 910, 911, 912, 916, 921, 1003, 1003, 1011, 1012, 1085, 1093, 1101, 1109, 1112, 1113, 1118, 1129, 1241, 1242, 1242, 1243, 1326, 1336, 1340, 1348, 1396, 1400, 1402, 1406, 1435, 1438, 1444, 1453, 1469, 1469, 1488, 1490, 1492, 1493, 1522, 1524, 1656, 1689, 1703, 1708, 1735, 1735, 1739, 1754, 3134, 3134, 3162, 3190, 3224, 3224, 3244, 3247, 3375, 3375, 3395, 3401], "highest_longitudinal_frequency_at_gamma_cm-1": 3411, "frequencies_at_zone_boundary_cm-1": {"q = (1/2, 0, 0)": [23, 40, 45, 48, 50, 60, 66, 73, 77, 82, 84, 92, 94, 94, 104, 104, 104, 107, 115, 116, 117, 128, 137, 144, 145, 147, 154, 156, 159, 159, 167, 174, 178, 182, 194, 197, 222, 224, 261, 262, 274, 289, 291, 298, 300, 304, 374, 375, 383, 385, 407, 411, 413, 416, 418, 430, 433, 439, 475, 478, 480, 482, 484, 490, 495, 499, 519, 528, 539, 540, 579, 584, 586, 592, 626, 628, 644, 645, 652, 655, 667, 680, 724, 724, 737, 739, 756, 760, 762, 764, 770, 774, 777, 780, 846, 847, 882, 893, 893, 898, 908, 910, 910, 915, 918, 920, 1003, 1006, 1010, 1012, 1086, 1101, 1108, 1111, 1116, 1118, 1120, 1124, 1240, 1242, 1243, 1245, 1337, 1339, 1342, 1346, 1398, 1399, 1402, 1406, 1438, 1439, 1448, 1448, 1469, 1471, 1487, 1490, 1491, 1501, 1520, 1522, 1656, 1687, 1696, 1718, 1726, 1739, 1764, 1771, 3134, 3135, 3174, 3177, 3224, 3224, 3256, 3257, 3375, 3375, 3401, 3406], "q = (1/2, 0, 1/2)": [26, 26, 41, 41, 54, 54, 59, 59, 68, 68, 87, 87, 91, 91, 94, 94, 118, 118, 120, 120, 133, 133, 138, 138, 148, 148, 153, 153, 163, 163, 172, 172, 189, 189, 195, 195, 220, 220, 255, 255, 282, 282, 297, 297, 299, 299, 377, 377, 379, 379, 408, 408, 415, 415, 423, 423, 438, 438, 475, 475, 485, 485, 491, 491, 497, 497, 521, 521, 538, 538, 581, 581, 590, 590, 627, 627, 645, 645, 652, 652, 672, 672, 724, 724, 738, 738, 757, 757, 764, 764, 771, 771, 780, 780, 846, 846, 885, 885, 896, 896, 909, 909, 913, 913, 921, 921, 1003, 1003, 1012, 1012, 1086, 1086, 1111, 1111, 1117, 1117, 1121, 1121, 1241, 1241, 1244, 1244, 1336, 1336, 1350, 1350, 1398, 1398, 1404, 1404, 1437, 1437, 1448, 1448, 1469, 1469, 1489, 1489, 1494, 1494, 1521, 1521, 1667, 1667, 1716, 1716, 1731, 1731, 1769, 1769, 3134, 3134, 3173, 3173, 3224, 3224, 3258, 3258, 3375, 3375, 3406, 3406], "q = (0, 0, 1/2)": [27, 27, 44, 44, 53, 53, 74, 74, 79, 79, 87, 87, 92, 92, 98, 98, 100, 100, 115, 115, 123, 123, 134, 134, 149, 149, 157, 157, 164, 164, 177, 177, 180, 180, 199, 199, 225, 225, 262, 262, 284, 284, 296, 296, 297, 297, 374, 374, 387, 387, 408, 408, 413, 413, 421, 421, 442, 442, 473, 473, 477, 477, 487, 487, 497, 497, 524, 524, 537, 537, 581, 581, 590, 590, 628, 628, 646, 646, 653, 653, 675, 675, 719, 719, 746, 746, 756, 756, 763, 763, 771, 771, 778, 778, 846, 846, 887, 887, 896, 896, 909, 909, 913, 913, 919, 919, 1004, 1004, 1011, 1011, 1093, 1093, 1108, 1108, 1117, 1117, 1129, 1129, 1241, 1241, 1242, 1242, 1333, 1333, 1344, 1344, 1398, 1398, 1404, 1404, 1436, 1436, 1453, 1453, 1470, 1470, 1488, 1488, 1498, 1498, 1523, 1523, 1668, 1668, 1724, 1724, 1737, 1737, 1750, 1750, 3134, 3134, 3190, 3190, 3224, 3224, 3247, 3247, 3375, 3375, 3399, 3399], "q = (1/2, 1/2, 1/2)": [31, 31, 52, 52, 60, 60, 63, 63, 72, 72, 81, 81, 100, 100, 102, 102, 111, 111, 118, 118, 123, 123, 136, 136, 146, 146, 162, 162, 173, 173, 176, 176, 186, 186, 201, 201, 229, 229, 256, 256, 274, 274, 292, 292, 304, 304, 374, 374, 376, 376, 409, 409, 410, 410, 420, 420, 436, 436, 474, 474, 476, 476, 484, 484, 499, 499, 523, 523, 534, 534, 581, 581, 588, 588, 643, 643, 648, 648, 656, 656, 662, 662, 722, 722, 723, 723, 758, 758, 760, 760, 762, 762, 767, 767, 857, 857, 884, 884, 895, 895, 913, 913, 915, 915, 920, 920, 1005, 1005, 1011, 1011, 1090, 1090, 1090, 1090, 1111, 1111, 1117, 1117, 1252, 1252, 1277, 1277, 1328, 1328, 1339, 1339, 1400, 1400, 1407, 1407, 1444, 1444, 1444, 1444, 1473, 1473, 1496, 1496, 1497, 1497, 1526, 1526, 1681, 1681, 1708, 1708, 1729, 1729, 1735, 1735, 3134, 3134, 3171, 3171, 3234, 3234, 3241, 3241, 3384, 3384, 3384, 3384], "q = (0, 1/2, 0)": [31, 31, 52, 52, 65, 65, 74, 74, 74, 74, 88, 88, 92, 92, 100, 100, 113, 113, 122, 122, 128, 128, 140, 140, 150, 150, 152, 152, 163, 163, 174, 174, 187, 187, 198, 198, 230, 230, 259, 259, 272, 272, 296, 296, 299, 299, 374, 374, 376, 376, 409, 409, 410, 410, 423, 423, 435, 435, 473, 473, 478, 478, 484, 484, 498, 498, 524, 524, 532, 532, 582, 582, 588, 588, 644, 644, 647, 647, 658, 658, 659, 659, 721, 721, 723, 723, 757, 757, 760, 760, 763, 763, 766, 766, 857, 857, 884, 884, 895, 895, 912, 912, 916, 916, 920, 920, 1005, 1005, 1011, 1011, 1090, 1090, 1091, 1091, 1110, 1110, 1117, 1117, 1252, 1252, 1278, 1278, 1330, 1330, 1337, 1337, 1399, 1399, 1408, 1408, 1443, 1443, 1445, 1445, 1473, 1473, 1495, 1495, 1499, 1499, 1524, 1524, 1681, 1681, 1719, 1719, 1726, 1726, 1727, 1727, 3134, 3134, 3172, 3172, 3236, 3236, 3240, 3240, 3384, 3384, 3385, 3385], "q = (0, 1/2, 1/2)": [40, 40, 49, 49, 63, 63, 76, 76, 85, 85, 91, 91, 99, 99, 106, 106, 113, 113, 118, 118, 124, 124, 138, 138, 149, 149, 153, 153, 159, 159, 167, 167, 176, 176, 200, 200, 230, 230, 266, 266, 274, 274, 292, 292, 301, 301, 371, 371, 380, 380, 409, 409, 410, 410, 422, 422, 434, 434, 474, 474, 476, 476, 486, 486, 497, 497, 524, 524, 531, 531, 582, 582, 588, 588, 644, 644, 646, 646, 659, 659, 659, 659, 721, 721, 724, 724, 757, 757, 760, 760, 763, 763, 767, 767, 857, 857, 884, 884, 895, 895, 913, 913, 915, 915, 920, 920, 1004, 1004, 1011, 1011, 1090, 1090, 1091, 1091, 1110, 1110, 1117, 1117, 1252, 1252, 1277, 1277, 1332, 1332, 1336, 1336, 1400, 1400, 1407, 1407, 1444, 1444, 1444, 1444, 1473, 1473, 1496, 1496, 1498, 1498, 1524, 1524, 1683, 1683, 1716, 1716, 1727, 1727, 1727, 1727, 3134, 3134, 3172, 3172, 3237, 3237, 3238, 3238, 3384, 3384, 3384, 3384], "q = (1/2, 1/2, 0)": [41, 41, 48, 48, 60, 60, 74, 74, 84, 84, 88, 88, 93, 93, 101, 101, 113, 113, 115, 115, 128, 128, 130, 130, 150, 150, 157, 157, 167, 167, 176, 176, 179, 179, 197, 197, 231, 231, 268, 268, 273, 273, 295, 295, 297, 297, 371, 371, 379, 379, 408, 408, 410, 410, 420, 420, 435, 435, 474, 474, 476, 476, 486, 486, 497, 497, 526, 526, 530, 530, 581, 581, 588, 588, 643, 643, 648, 648, 657, 657, 661, 661, 721, 721, 724, 724, 758, 758, 760, 760, 763, 763, 766, 766, 857, 857, 884, 884, 895, 895, 913, 913, 915, 915, 921, 921, 1004, 1004, 1011, 1011, 1089, 1089, 1091, 1091, 1111, 1111, 1117, 1117, 1252, 1252, 1277, 1277, 1328, 1328, 1339, 1339, 1400, 1400, 1407, 1407, 1443, 1443, 1445, 1445, 1473, 1473, 1495, 1495, 1497, 1497, 1526, 1526, 1680, 1680, 1712, 1712, 1724, 1724, 1736, 1736, 3134, 3134, 3171, 3171, 3234, 3234, 3240, 3240, 3384, 3384, 3385, 3385]}, "dispersion_cm-1": {"(ζ, 0, 0)": {"ζ = 0": [0, 0, 0, 50, 53, 55, 60, 61, 62, 71, 74, 88, 93, 96, 97, 98, 106, "…", 3257, 3375, 3375, 3401, 3401], "ζ = 1/4*": [23, 29, 29, 48, 50, 59, 64, 65, 71, 74, 76, 88, 93, 93, 102, "…", 3257, 3375, 3375, 3401, 3403], "ζ = 1/2": [23, 40, 45, 48, 50, 60, 66, 73, 77, 82, 84, 92, 94, 94, 104, "…", 3256, 3257, 3375, 3375, 3401, 3406]}, "(0, ζ, 0)": {"ζ = 0": [0, 0, 0, 51, 53, 55, 60, 62, 62, 71, 74, 88, 93, 96, 97, 98, 106, "…", 3247, 3375, 3378, 3395, 3401], "ζ = 1/4*": [36, 40, 41, 53, 58, 66, 67, 73, 81, 85, 88, 88, 93, 95, 102, "…", 3245, 3378, 3379, 3391, 3395], "ζ = 1/2": [31, 31, 52, 52, 65, 65, 74, 74, 74, 74, 88, 88, 92, 92, 100, 100, 113, 113, 122, 122, 128, 128, 140, 140, 150, 150, 152, 152, 163, 163, "…", 3172, 3172, 3236, 3236, 3240, 3240, 3384, 3384, 3385, 3385]}, "(0, 0, ζ)": {"ζ = 0": [0, 0, 0, 50, 53, 55, 60, 61, 62, 71, 74, 88, 93, 96, 97, 99, 106, "…", 3247, 3375, 3375, 3397, 3401], "ζ = 1/4*": [20, 22, 32, 47, 47, 60, 67, 69, 73, 73, 77, 78, 91, 95, 99, 102, "…", 3247, 3375, 3375, 3398, 3400], "ζ = 1/2": [27, 27, 44, 44, 53, 53, 74, 74, 79, 79, 87, 87, 92, 92, 98, 98, 99, 99, 115, 115, 123, 123, 134, 134, 149, 149, 157, 157, 164, 164, "…", 3190, 3190, 3224, 3224, 3247, 3247, 3375, 3375, 3399, 3399]}}, "density_of_states": {"bin_width_cm-1": 200, "percent_of_modes": [22, 9, 15, 12, 7, 7, 6, 9, 5, 0, 0, 0, 0, 0, 0, 2, 5, 0]}, "mean_frequency_cm-1": 892, "mean_frequency_by_element_cm-1": {"Ca": 234, "C": 996, "P": 613, "O": 496, "N": 734, "H": 1711}, "debye_temperature_of_the_mean_frequency_K": 1711, "widest_gap_cm-1": 1354, "branch_groups": [{"branches": 36, "range_cm-1": [0, 204], "kinetic_energy_percent": {"O": 50, "N": 26}}, {"branches": 2, "range_cm-1": [218, 238], "kinetic_energy_percent": {"Ca": 62, "N": 17, "O": 15}}, {"branches": 8, "range_cm-1": [252, 311], "kinetic_energy_percent": {"O": 41, "Ca": 32, "N": 19}}, {"branches": 4, "range_cm-1": [370, 392], "kinetic_energy_percent": {"O": 50, "N": 36}}, {"branches": 8, "range_cm-1": [405, 447], "kinetic_energy_percent": {"O": 68, "N": 21}}, {"branches": 8, "range_cm-1": [471, 503], "kinetic_energy_percent": {"O": 39, "P": 26, "N": 20}}, {"branches": 4, "range_cm-1": [519, 540], "kinetic_energy_percent": {"O": 51, "P": 23, "N": 16}}, {"branches": 4, "range_cm-1": [579, 593], "kinetic_energy_percent": {"O": 33, "N": 27, "C": 19, "P": 15}}, {"branches": 8, "range_cm-1": [626, 681], "kinetic_energy_percent": {"H": 43, "O": 26, "C": 13, "P": 11}}, {"branches": 4, "range_cm-1": [717, 749], "kinetic_energy_percent": {"H": 65, "C": 24}}, {"branches": 8, "range_cm-1": [755, 784], "kinetic_energy_percent": {"C": 61, "H": 17, "N": 14}}, {"branches": 2, "range_cm-1": [845, 857], "kinetic_energy_percent": {"H": 72, "N": 21}}, {"branches": 4, "range_cm-1": [882, 898], "kinetic_energy_percent": {"N": 53, "H": 35}}, {"branches": 6, "range_cm-1": [906, 922], "kinetic_energy_percent": {"N": 47, "H": 29, "P": 15}}, {"branches": 4, "range_cm-1": [1003, 1012], "kinetic_energy_percent": {"N": 67, "H": 24}}, {"branches": 8, "range_cm-1": [1084, 1136], "kinetic_energy_percent": {"O": 41, "N": 30, "H": 14, "P": 13}}, {"branches": 4, "range_cm-1": [1240, 1280], "kinetic_energy_percent": {"O": 55, "P": 41}}, {"branches": 4, "range_cm-1": [1326, 1353], "kinetic_energy_percent": {"C": 41, "N": 35, "H": 17}}, {"branches": 4, "range_cm-1": [1396, 1409], "kinetic_energy_percent": {"H": 58, "C": 19, "N": 17}}, {"branches": 4, "range_cm-1": [1435, 1453], "kinetic_energy_percent": {"H": 56, "N": 23, "O": 10}}, {"branches": 2, "range_cm-1": [1469, 1473], "kinetic_energy_percent": {"H": 39, "C": 24, "N": 23, "O": 14}}, {"branches": 4, "range_cm-1": [1487, 1507], "kinetic_energy_percent": {"C": 60, "N": 18, "H": 17}}, {"branches": 2, "range_cm-1": [1520, 1526], "kinetic_energy_percent": {"H": 60, "O": 16, "C": 14, "N": 10}}, {"branches": 2, "range_cm-1": [1656, 1689], "kinetic_energy_percent": {"C": 62, "O": 20, "H": 10}}, {"branches": 6, "range_cm-1": [1696, 1780], "kinetic_energy_percent": {"C": 57, "O": 19, "H": 17}}, {"branches": 2, "range_cm-1": [3134, 3135], "kinetic_energy_percent": {"H": 92}}, {"branches": 2, "range_cm-1": [3162, 3203], "kinetic_energy_percent": {"H": 92}}, {"branches": 4, "range_cm-1": [3224, 3263], "kinetic_energy_percent": {"H": 93}}, {"branches": 4, "range_cm-1": [3375, 3411], "kinetic_energy_percent": {"H": 93}}], "zero_point_energy_meV_per_atom": 165.9, "vibrational_free_energy_meV_per_atom": {"50 K": 166, "100 K": 164, "200 K": 157, "298 K": 146, "600 K": 88, "1000 K": -30}, "vibrational_entropy_J_per_K_mol_atoms": {"50 K": 1.5, "100 K": 4.2, "200 K": 8.9, "298 K": 13.0, "600 K": 23.3, "1000 K": 33.2}, "isochoric_heat_capacity_J_per_K_mol_atoms": {"50 K": 2.6, "100 K": 5.1, "200 K": 8.8, "298 K": 11.8, "600 K": 17.6, "1000 K": 20.9}, "isochoric_specific_heat_at_298_K_J_per_g_K": 0.865, "mean_on_site_force_constant_N_per_m": {"Ca": 158, "C": 919, "P": 1005, "O": 415, "N": 754, "H": 244}, "rms_displacement_along_one_axis_at_298_K_Å": null, "rms_displacement_along_one_axis_at_0_K_Å": null, "rms_displacement_by_axis_at_298_K_Å": null}, "ground_state": {"method": "r²SCAN+rVV10", "program": "dft", "energy_above_hull_meV_per_atom": 66, "magnetic_order": "none"}, "notes_on_the_results": {"notes": ["The zone's boundary is listed only where a wave doubles the cell. The softest mode there has 35% of its kinetic energy on O, 22% on P, 19% on N and 15% on Ca.", "A mode at Γ or on the zone's boundary is too soft, beside the calculation's noise, to be sure of its frequency or that it's real, so the displacements are unsettled and may be far off, and the sums at 50 to 200 K are less sure than the rest."]}, "run_times": {"this_property": ["r²SCAN+rVV10 single point, 375 runs: from 13 s (54 atoms, 32 k-points) to 87 s (108 atoms, 16 k-points) on 16 vCPUs, summing to 4.8 h.", "r²SCAN DFPT permittivity and Born charges with their ground state (54 atoms, 18 k-points, further k-points of its own for the field's response): 44 s on 16 vCPUs (Intel Xeon).", "phonopy, phonon spectrum and thermal properties from given force constants (54 atoms): 46 s on 4 vCPUs (Intel Xeon).", "phonopy, phonon density of states from given force constants (54 atoms): 5 s on 4 vCPUs (Intel Xeon).", "phonopy, phonon dispersion from given force constants (54 atoms): 4 s on 4 vCPUs (Intel Xeon).", "Together these used 77 vCPU-hours."]}}